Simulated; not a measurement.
{"formula": "Ba4SrTe5", "space_group": "I4/mmm", "property": "effective masses", "method": {"name": "r²SCAN+rVV10 without spin–orbit coupling or phonons, as the bare bands' conductivity masses, averaged over each edge's carriers at 300 K", "program": "The DFT code and BoltzTraP2 26.3.1", "known_error": "In our tests against HSE06 with spin–orbit coupling, r²SCAN's mean masses were 8% off for the electrons of 12 semiconductors and 13% off for the holes of nine, which were mostly too light."}, "notes": ["A carrier's mass is the harmonic mean over directions.", "The distance to the next band is the least at one k-point, among the states within 0.1 eV of the edge.", "Spin–orbit coupling on its heavy atoms can change the masses markedly.", "Spin–orbit coupling splits a degenerate valence top, and can make the holes' density-of-states mass lighter.", "Coordinates of k are in the reciprocal axes of the conventional cell.", "The remaining notes are on the crystal's structure and ground state.", "The gap in r²SCAN+rVV10 is typically 20 to 30% too narrow, by our tests.", "With spin–orbit coupling a gap in r²SCAN+rVV10 is usually too narrow, so it needn't be nearer the real one than the gap without."], "values": {"electron_mass_mₑ": 0.4, "electron_masses_by_direction_mₑ": {"in the ab plane": 0.33, "along c": 0.72}, "electron_density_of_states_mass_mₑ": 0.71, "effective_density_of_conduction_states_at_300_K_per_cm3": 1.5e+19, "conduction_bottom_at": "zone-boundary point k = (0, 0, 1)", "distance_to_the_next_conduction_band_eV": 0.1, "hole_mass_mₑ": 0.68, "hole_masses_by_direction_mₑ": {"in the ab plane": 0.66, "along c": 0.72}, "hole_density_of_states_mass_mₑ": 1.6, "effective_density_of_valence_states_at_300_K_per_cm3": 5e+19, "valence_top_at": "Γ", "distance_to_the_next_valence_band_eV": 0.0}, "structure": {"cell": {"a": 4.92, "c": 34.728}, "sites": [["Ba", "4e", 0, 0, 0.199], ["Ba", "4e", 0, 0, 0.4013], ["Sr", "2a", 0, 0, 0], ["Te", "2b", 0, 0, 0.5], ["Te", "4e", 0, 0, 0.0973], ["Te", "4e", 0, 0, 0.3001]], "relaxed_in": "r²SCAN+rVV10", "starting_structure": "a calculated one from the Alexandria database"}, "ground_state": {"method": "r²SCAN+rVV10", "program": "dft", "energy_above_hull_meV_per_atom": 11, "magnetic_order": "none"}, "notes_on_the_results": {"notes": ["Three bands meet at the valence top, to within 5 meV.", "The remaining notes are on the crystal's structure and ground state.", "Another structure of this formula, one built by analogy with a form of Ba₄CaTe₅, in space group R-3m, lies 6 meV per atom below the crystal."]}, "run_times": {"this_property": ["r²SCAN+rVV10 single point with band energies (10 atoms, 25 k-points, bands at 22 k-points): 11 s on 4 vCPUs (AMD EPYC).", "r²SCAN+rVV10 single point with band energies, 5 runs (10 atoms, 25 k-points): from 16 s (bands at 107 k-points) to 21 s (bands at 320 k-points) on 16 vCPUs (AMD EPYC), summing to 93 s.", "BoltzTraP2, band interpolation and Boltzmann transport (10 atoms, 11 bands, 587 irreducible k-points): 13 s on 4 vCPUs (AMD EPYC).", "Together these used 26 vCPU-minutes."]}}